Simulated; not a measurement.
{"series": "O as an interstitial at the interfaces of NiSi (MnP type)", "what_changes": "the other material or the faces that meet", "about": "These values are gathered from the members' own records, and the series may have further members that aren't given here. A pair of members is compared in the methods that have both. The methods disagree on it if two put it in opposite orders, each by more than any stated margin, and it's otherwise too close to tell if one is within that margin. Signs are counted likewise. A percentage is null where the mean size is within the margin. Agreement between methods doesn't show that they're right.", "quantities": [{"quantity": "segregation energy, in eV: the guest's lowest form at the interface less its lowest in the bulk, so negative where it's bound", "methods_and_checks": [{"for": ["coincidence interface of Pnma NiSi(010) with two sheets of graphene"], "about": "r²SCAN+rVV10 relaxations, from a learned potential's search, with the other methods as single points on those structures, scaled to their own lattices. They're at 0 K, with one guest in a small periodic cell. A guest is kept to its named sort of site, in the bulk too, though it may prefer another. In our tests on 6 cases at interfaces, twice the area moved the lowest segregation energy by 0.04 eV on average (8% of the mean size, and at most 0.11 eV), and the change in the work of separation by 0.07 eV on average (8% of the mean size, and at most 0.18 eV). Harder searches on other potentials found a form over 0.05 eV lower, in the bulk or at the interface, in none of 20 random cases, and on the faces in 4 of 20. None of those tests had a compound wire or SiO2. An added guest in a conducting compound has many forms. Too few measurements could be compared to pass or fail our segregation energies at interfaces. Against the only one, a loosely measured enthalpy at Al's interface with Al₂O₃, r²SCAN bound the guest too weakly, by 57% of the measured size."}, {"for": ["coincidence interface of Pnma NiSi(010) with Ta-terminated WC-type TaN(0001)"], "about": "r²SCAN relaxations, from a learned potential's search, with the other methods as single points on those structures, scaled to their own lattices. They're at 0 K, with one guest in a small periodic cell. A guest is kept to its named sort of site, in the bulk too, though it may prefer another. In our tests on 6 cases at interfaces, twice the area moved the lowest segregation energy by 0.04 eV on average (8% of the mean size, and at most 0.11 eV), and the change in the work of separation by 0.07 eV on average (8% of the mean size, and at most 0.18 eV). Harder searches on other potentials found a form over 0.05 eV lower, in the bulk or at the interface, in none of 20 random cases, and on the faces in 4 of 20. None of those tests had a compound wire or SiO2. An added guest in a conducting compound has many forms. Too few measurements could be compared to pass or fail our segregation energies at interfaces. Against the only one, a loosely measured enthalpy at Al's interface with Al₂O₃, r²SCAN bound the guest too weakly, by 57% of the measured size."}], "members": [{"member": "coincidence interface of Pnma NiSi(010) with two sheets of graphene", "note": "In RPBE+D4, at the interface, there's no value. Another form or spin state lies over 0.05 eV below r²SCAN+rVV10's lowest there, in that method.", "r²SCAN+rVV10": -3.52, "rev-vdW-DF2": -3.28}, {"member": "coincidence interface of Pnma NiSi(010) with Ta-terminated WC-type TaN(0001)", "r²SCAN": -3.15, "PBEsol": -3.05, "RPBE": -2.9}]}, {"quantity": "change in the ideal work of separation, in eV for each guest, when the interface is parted into two free faces, with the guest on the face of the wire", "methods_and_checks": [{"for": ["coincidence interface of Pnma NiSi(010) with two sheets of graphene"], "about": "r²SCAN+rVV10 relaxations, from a learned potential's search, with the other methods as single points on those structures, scaled to their own lattices. They're at 0 K, with one guest in a small periodic cell. A guest is kept to its named sort of site, in the bulk too, though it may prefer another. In our tests on 6 cases at interfaces, twice the area moved the lowest segregation energy by 0.04 eV on average (8% of the mean size, and at most 0.11 eV), and the change in the work of separation by 0.07 eV on average (8% of the mean size, and at most 0.18 eV). Harder searches on other potentials found a form over 0.05 eV lower, in the bulk or at the interface, in none of 20 random cases, and on the faces in 4 of 20. None of those tests had a compound wire or SiO2. An added guest in a conducting compound has many forms. This sort missed its lab check, of the sign of a guest's effect on adhesion. With the guest in the lowest form that counted on either face, r²SCAN (in some cases r²SCAN+rVV10) had the right sign in 12 of 13 cases where it lowers a measured adhesion, and in 6 of 11 where it raises one (3 of 11 before we found values on oxides' faces unsound, and stopped counting them). With the guest kept on the wire's face those were 9 of 13 and 9 of 11. Most of the measurements are loose, and a bare face can be far more reactive than a real one."}, {"for": ["coincidence interface of Pnma NiSi(010) with Ta-terminated WC-type TaN(0001)"], "about": "r²SCAN relaxations, from a learned potential's search, with the other methods as single points on those structures, scaled to their own lattices. They're at 0 K, with one guest in a small periodic cell. A guest is kept to its named sort of site, in the bulk too, though it may prefer another. In our tests on 6 cases at interfaces, twice the area moved the lowest segregation energy by 0.04 eV on average (8% of the mean size, and at most 0.11 eV), and the change in the work of separation by 0.07 eV on average (8% of the mean size, and at most 0.18 eV). Harder searches on other potentials found a form over 0.05 eV lower, in the bulk or at the interface, in none of 20 random cases, and on the faces in 4 of 20. None of those tests had a compound wire or SiO2. An added guest in a conducting compound has many forms. This sort missed its lab check, of the sign of a guest's effect on adhesion. With the guest in the lowest form that counted on either face, r²SCAN (in some cases r²SCAN+rVV10) had the right sign in 12 of 13 cases where it lowers a measured adhesion, and in 6 of 11 where it raises one (3 of 11 before we found values on oxides' faces unsound, and stopped counting them). With the guest kept on the wire's face those were 9 of 13 and 9 of 11. Most of the measurements are loose, and a bare face can be far more reactive than a real one."}], "members": [{"member": "coincidence interface of Pnma NiSi(010) with two sheets of graphene", "note": "In RPBE+D4, at the interface, there's no value. Another form or spin state lies over 0.05 eV below r²SCAN+rVV10's lowest there, in that method.", "r²SCAN+rVV10": -0.18, "rev-vdW-DF2": -0.18}, {"member": "coincidence interface of Pnma NiSi(010) with Ta-terminated WC-type TaN(0001)", "note": "In r²SCAN, on the faces, the cell without the guest is magnetic, which may be an artefact. The clean NiSi parts more easily within itself, so this isn't where the joint would break, and its own atoms may also gain by staying on the other face.", "r²SCAN": -0.84, "PBEsol": -0.78, "RPBE": -0.88}]}, {"quantity": "change in the ideal work of separation, in eV for each guest, when the interface is parted into two free faces, with the guest on the face of the other material", "methods_and_checks": [{"for": ["coincidence interface of Pnma NiSi(010) with two sheets of graphene"], "about": "r²SCAN+rVV10 relaxations, from a learned potential's search, with the other methods as single points on those structures, scaled to their own lattices. They're at 0 K, with one guest in a small periodic cell. A guest is kept to its named sort of site, in the bulk too, though it may prefer another. In our tests on 6 cases at interfaces, twice the area moved the lowest segregation energy by 0.04 eV on average (8% of the mean size, and at most 0.11 eV), and the change in the work of separation by 0.07 eV on average (8% of the mean size, and at most 0.18 eV). Harder searches on other potentials found a form over 0.05 eV lower, in the bulk or at the interface, in none of 20 random cases, and on the faces in 4 of 20. None of those tests had a compound wire or SiO2. An added guest in a conducting compound has many forms. This sort missed its lab check, of the sign of a guest's effect on adhesion. With the guest in the lowest form that counted on either face, r²SCAN (in some cases r²SCAN+rVV10) had the right sign in 12 of 13 cases where it lowers a measured adhesion, and in 6 of 11 where it raises one (3 of 11 before we found values on oxides' faces unsound, and stopped counting them). With the guest kept on the wire's face those were 9 of 13 and 9 of 11. Most of the measurements are loose, and a bare face can be far more reactive than a real one."}, {"for": ["coincidence interface of Pnma NiSi(010) with Ta-terminated WC-type TaN(0001)"], "about": "r²SCAN relaxations, from a learned potential's search, with the other methods as single points on those structures, scaled to their own lattices. They're at 0 K, with one guest in a small periodic cell. A guest is kept to its named sort of site, in the bulk too, though it may prefer another. In our tests on 6 cases at interfaces, twice the area moved the lowest segregation energy by 0.04 eV on average (8% of the mean size, and at most 0.11 eV), and the change in the work of separation by 0.07 eV on average (8% of the mean size, and at most 0.18 eV). Harder searches on other potentials found a form over 0.05 eV lower, in the bulk or at the interface, in none of 20 random cases, and on the faces in 4 of 20. None of those tests had a compound wire or SiO2. An added guest in a conducting compound has many forms. This sort missed its lab check, of the sign of a guest's effect on adhesion. With the guest in the lowest form that counted on either face, r²SCAN (in some cases r²SCAN+rVV10) had the right sign in 12 of 13 cases where it lowers a measured adhesion, and in 6 of 11 where it raises one (3 of 11 before we found values on oxides' faces unsound, and stopped counting them). With the guest kept on the wire's face those were 9 of 13 and 9 of 11. Most of the measurements are loose, and a bare face can be far more reactive than a real one."}], "members": [{"member": "coincidence interface of Pnma NiSi(010) with two sheets of graphene", "note": "In RPBE+D4, at the interface, there's no value. Another form or spin state lies over 0.05 eV below r²SCAN+rVV10's lowest there, in that method.", "r²SCAN+rVV10": 4.55, "rev-vdW-DF2": 4.26}, {"member": "coincidence interface of Pnma NiSi(010) with Ta-terminated WC-type TaN(0001)", "note": "In r²SCAN, on the faces, the cell without the guest is magnetic, which may be an artefact. The clean NiSi parts more easily within itself, so this isn't where the joint would break, and its own atoms may also gain by staying on the other face.", "r²SCAN": -2.47, "PBEsol": -2.43, "RPBE": -2.46}]}]}